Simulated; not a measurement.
{"film": "MoSi2", "face": "tetragonal MoSi₂(112)", "precursor": "Mo(C6H6)2", "co_reactants": ["Si3H8"], "abbreviations": {"C6H6": "benzene, C6H6"}, "about": "A calculated cycle of thermal atomic layer deposition (ALD), in growth on one face of the film itself, so it says nothing of nucleation on another material. Its values are calculated, and use a measurement only where they say so. The precursor and the process may never have been tried, and volatility wasn't calculated. * marks an adsorbed species, (g) a gas and (s) a solid. Formulas show which atoms are joined, and no multiple bonds.", "caveat": "In rev-vdW-DF2's tests of this slab with Cl, CO and an adatom, a finer k-mesh than the energies' moved an energy of adsorption by up to 0.02 eV (1.8%), a wider cell (where the site was the same) by 0.03 eV (2.3%), and more held layers by 0.09 eV (7.4%), where the percentages are of those energies' mean size. Its outer atoms shift off their symmetric places, in patterns that lie within 0.02 eV a cell of one another. The film is taken to be this form of the crystal, though it may grow in another, or be amorphous.", "series": ["Thermal ALD on tetragonal MoSi₂(112) with Si3H8, in which the metal's precursor changes", "Thermal ALD on tetragonal MoSi₂(112) from Mo(C6H6)2, in which the co-reactant changes", "Thermal ALD from Mo(C6H6)2 and Si3H8, in which the film or its face changes"], "conditions": "Mo(C6H6)2 at 10 Pa for 2 s, then Si3H8 at 100 Pa for 10 s, each followed by 5 s in vacuum.", "method": {"slab": "The slab was cut from the crystal at rev-vdW-DF2's lattice (a = 3.215, c = 7.867 Å), and is 8.3 Å thick, with its lowest 57% of atoms held and Si outermost. In rev-vdW-DF2 it had the lowest surface energy of 19 endings of 9 low-index faces that aren't polar, each in its smallest cell, at chemical potentials midway between those of the film's equilibria with its two neighbouring solids.", "dft": "Plane-wave PAW DFT in our DFT code. Each adsorbed fragment and each step was calculated alone on a slab about 11 to 14 Å wide. Learned potentials proposed poses and paths, and rev-vdW-DF2 gave the structures and the adsorbates' harmonic vibrations. r²SCAN+rVV10, optB88-vdW and RPBE are single points on those. optB88-vdW is close kin to rev-vdW-DF2, so their agreement shows little. RPBE has no dispersion, and can leave a molecule unbound on those structures, which acts as a false barrier to its landing, so its kinetics means little for bulky precursors.", "network": "The steps were listed by rule: the loss of each ligand, the scissions of small fragments, chosen transfers of H and of ligands, and the ways to volatile products. A step outside that list may be faster. A metal complex or silane that any of our cycles doses is taken only in the pose in which it lands, even where a step makes it on the face. Some have a form that is lower by 0.2 to about 2 eV, so such a step can be far too slow. A larger ligand breaks down only by the one or two routes that a rough search with the learned potential PET-MAD found easiest, and takes H in one order. That choice matters: for one Ru precursor, adding other cycles' carbon fragments cut the growth 7 to 600 times, and the precursor's own deposition thousands of times.", "rates": "Harmonic transition-state theory, on the adsorbates' own modes less a saddle's lowest, with those under 50 cm⁻¹ raised to that, and ideal gases with their full entropy. There's no tunnelling, and equivalent paths count once. Diffusion and a molecule's landing in its adsorbed state are assumed to have no barrier. An atom joins or leaves a solid, with no barrier, as a bare adatom. On a flat face a lone one usually lies well above the solid, so the last ligand may leave more easily at a real step or island. A metal atom can also do so with one of the face's O, as at a kink, and in a further run with one halogen. Either can give etching, which may or may not be real. Where DFT's layers of a compound film's own elements, or of Al or Zn, gather into islands, atoms also pass straight between those and the solids, which can speed etching as well as growth, though a step's values are a lone adatom's. Other atoms first have to leave theirs.", "simulation": "Our own mean-field rate equations, with 15 sites a nm² and nothing fitted to measurements, ran from the clean face for up to 100 cycles. Residues can go on building up for thousands, so even a growth that isn't marked as still changing may later fall, or stop. By-products never return, one with a metal, Si or B but no C or H leaves no faster than its vapour pressure in that functional allows (where it isn't also a reactant, and the calculated solids and 100 Pa of O2 can make it up; RPBE's is often many powers of ten above the others', and can give false etching), and the face keeps its structure. In a cycle, residues stay on top and block the face, and a solid that their chemical potentials favour is only noted. The precursor was also run by itself, on the steps that all its cycles on this face share, and once more with its metal's carbides, nitrides, oxides and phosphides free to grow and one atomic layer of the film within reach. Any carbon of its own can also become graphite, with no barrier, in a third such run, and in no other. In those three its own O, and its N except on a nitride, are crowded as its other fragments are. No other solid has a surface of its own, so the model can miss the growth of an oxide that ends a real window. The cycles ended sooner only where they repeated exactly, or were very slow to integrate. Any others are marked as still changing if their deposit varied by over 5% plus 0.005 atoms a nm² in the last 30, unless they swing. A swing's mean can depend on the time steps. The metal and each calculated compound of the film's two elements can grow, with no barrier to nucleation or to mixing, though a bare metal atom reaches a compound only through its pure solid, and one atomic layer of the earlier film can react in each cycle, or in the whole of a reactant's run by itself. Many windows rest on that depth. Si or B that nothing takes up stays adsorbed, so its dose limits itself by assumption. Bare foreign adatoms that are under 1e-20 a site name no solid, unless the face also holds islands of them, or bare carbon chains.", "crowding": "A fragment's binding weakens as in DFT's layers of it, or of one with the same two or more atoms other than H, and steeply beyond the densest, which a small cell can make too sharp for a large ligand. Any other, and NH3, is raised by the layer's spreading pressure times its van der Waals footprint, and if it's volatile by at most its binding. Any attraction in DFT's layers is left out, unless single atoms gather into islands. A gas with a calculated vapour pressure counts as volatile above 1e-4 Pa, a sharp switch that can itself start or stop the growth. Only this cycle's own layers lend their curves, so another cycle on this face may crowd the same fragment differently. A molecule that may lie on top of the layer takes almost no room, so one that evaporates slowly can pile up past a layer. A metal complex's saddle is raised as its reactants are, and any other by the mean of its two sides. There are no hydrogen bonds between unlike species, so NH3 and H2O are hindered too much. In 5678 of our rev-vdW-DF2 calculations of a fragment or a saddle in a layer of another, made after this rule was chosen, the mean rise was 0.52 eV, and 0.80 eV by this rule, whose mean error was 0.50 eV (77% of the rises' mean size). 40% of those layers were of O, CO, Cl or F, and 75% on pure metals. A full layer can jam, since a step's products need their whole size in it, which can give a false lack of growth. Growth can be very sensitive to those sizes: making one residue 7% smaller cut one cycle's a hundredfold, and giving fragments that differ only in H their own sizes, in place of one, moved some onsets by over 200 K, in several functionals alike. The model also assumes that H crowds only H, that bare metal atoms crowd only each other, that a co-reactant's own O, N, halogen, Si, B, Al or Zn species crowd only each other (but for O beside a halide or oxide precursor), and that all the rest crowd each other. In DFT's layers those groups do crowd each other. The assumption stands in for a real layer's defects and for reactions on top of it, so the groups' amounts can add up to more than a real face holds. One further run has a single group. Where a layer was calculated in two cells, and its lone fragment binds more strongly in the wider one than in the narrower, that gain is left out, as is any smaller repulsion."}, "checks_against_measurements": ["This model missed our pass mark against published processes (70% of each outcome right, and temperatures within 50 K, better than guessing their median and 75% in order). So did an earlier version, whose cases guided its changes. It ran at its own doses, on flat faces, and is fitted to no case, but wasn't built blind to any. Growth counted, self-limited or not, at any temperature that the paper tried, unless one foreign solid stayed favoured. The figures are rev-vdW-DF2's. Its new cases are too few for a pass. Of 6 processes that grew the metal, it grew it in 3, but all of those are just old cases with one more dose. In 6 that grew an oxide or a nitride, it grew no metal, but nothing else either. For 7 precursors, its temperatures of decomposition were a mean 219 K from the published ones (42% of the absolute temperature; +162 K with its sign), or 120 K (23%; +40 K) if their carbon can become graphite, against 85 K for guessing their median. Many of the published ones are only upper bounds, and one is disputed. On the old cases, which are no test of the changes, it grew the metal in 19 of the 24 that did (RPBE in 4, and rev-vdW-DF2 in 2 if every adsorbate crowds every other), and wrongly in 3 of the 11 that didn't. It was off by 78 K (16%; +58 K) in 18 lowest reported temperatures of growth, against 47 K for guessing, and by 267 K (50%; +255 K) in 8 of decomposition, or 126 K (24%; +37 K) with graphite, against 86 K. Temperatures outside 50 to 650 °C count as those ends, and without graphite 9 of the 15 precursors didn't decompose below 650 °C. Most of the processes that grew the metal burn the ligands of Ru, Rh or Ir, and none confirms the model's growth from a chloride, or of a silicide or an aluminide.", "Against the tabulated enthalpies of 26 whole reactions of 12 precursors (halides, carbonyls and RuO₄), for each molecule of precursor, the mean absolute error was 1.57 eV (47% of the mean size) in rev-vdW-DF2, 1.59 (47%) in r²SCAN+rVV10, 1.94 (57%) in optB88-vdW and 1.76 (52%) in RPBE. Every one was too far uphill in every method, so the methods' spread doesn't show this error. VASP repeated three of them in all but RPBE, and was a further 0.05 to 0.36 eV uphill (2% to 13% of the error). In rev-vdW-DF2, 93 differences between them of over 0.3 eV (5.1 on average) were 15% off, and 95% had the right sign. So rev-vdW-DF2 missed our pass mark (0.5 eV and 15%). For 3 that burn two precursors' ligands, the mean absolute error was 5.53 eV (8.9% of the mean size) in rev-vdW-DF2, 4.46 (7.1%) in r²SCAN+rVV10, 5.67 (9.1%) in optB88-vdW and 4.88 (7.8%) in RPBE. So rev-vdW-DF2 missed our pass mark (the same).", "Against 15 barriers of small molecules on Ru, Rh, Ir and NiAl, derived from measurements (three are those of functionals that match molecular beams, one of them RPBE), the mean absolute error was 0.41 eV (46% of the mean size) in rev-vdW-DF2, 0.50 (55%) in r²SCAN+rVV10, 0.35 (39%) in optB88-vdW and 0.16 (18%) in RPBE. On average rev-vdW-DF2 put the 7 from the gas 0.56 eV (77%) too low, the 5 splittings on the surface 0.29 eV (31%) too low and the 3 recombinations 0.28 eV (22%) too high. In rev-vdW-DF2, 29 differences between them of over 0.2 eV (0.87 on average) were 58% off, and 86% had the right sign. So rev-vdW-DF2 missed our pass mark (0.2 eV and 25%, with differences under 50% off and 85% right in sign). RPBE met it. Trends between faces are barely tested. No measured case had a halogen, a precursor or a large ligand, or was on Mo or a silicide.", "Against 9 binding energies of H, O and small molecules on Ru, Rh and Ir, derived from measurements, the mean absolute error was 0.33 eV (29% of the mean size) in rev-vdW-DF2, 0.49 (43%) in r²SCAN+rVV10, 0.33 (29%) in optB88-vdW and 0.29 (25%) in RPBE. In rev-vdW-DF2, all of them were too strong. RPBE's error is mostly that of NH₃ and two alkanes, which it binds too weakly or not at all. In rev-vdW-DF2, 7 differences between them of over 0.2 eV (0.61 on average) were 25% off, and 100% had the right sign. So rev-vdW-DF2 missed our pass mark (0.2 eV and 25%, with differences under 50% off and 85% right in sign). Trends between faces are barely tested. No measured case had a halogen, a precursor or a large ligand, or was on Mo or a compound."], "this_network": {"fragments": 53, "steps": {"with a saddle": 63, "with no saddle on their lowest proposed path": 1, "with an estimated top": 3}, "layers": 11}, "how_steps_are_given": "Each functional's list is the reaction energy and the barrier (electronic, in eV), and log10 of the rate constant per second at 200, 300 and 400 °C. All are for the bare face, and count from reactants that lie apart, so crowding changes them. A rate is the constant times each reactant's coverage, and a landing's is for one site at its dose's pressure. The bonds and the prefactor are rev-vdW-DF2's, and the prefactor goes with the electronic barrier at 300 °C. The lists of fastest steps rank only scissions, chosen transfers and desorption, and not additions or most other reverse steps, which may be faster.", "cycle": {"simulation": "rev-vdW-DF2's at 400 °C", "outcome": "self-limited growth", "its last cycle's balance for each Mo atom, to two figures, without traces but with side reactions, which an endless supply of gas can make huge": "Mo(C6H6)2(g) + 0.67 Si3H8(g) → MoSi2(s) + 2 C6H6(g) + 2.7 H2(g)", "route": "One closed route along that cycle's net flows, for one unit of MoSi2. Others run beside it, so its net reaction needn't be the balance.", "net": {"reaction": "Mo(C6H6)2(g) + 2/3 Si3H8(g) → MoSi2(s) + 2 C6H6(g) + 8/3 H2(g)", "electronic energy, and free energy at 200, 300 and 400 °C with each gas at 1 bar, in eV": {"rev-vdW-DF2": [-3.39, -5.08, -5.41, -5.74], "r²SCAN+rVV10": [-3.42, -5.11, -5.44, -5.77], "optB88-vdW": [-3.08, -4.77, -5.1, -5.43], "RPBE": [-3.36, -5.05, -5.38, -5.71]}, "agreement": "The functionals agree on the sign at 300 °C, where they differ by up to 0.34 eV, or 6% of its mean size.", "by_other_methods": {"about": "Enthalpy at 298 K, partly from measurement. The gases and the solid's free atoms are in each method, in Gaussians, with rev-vdW-DF2's vibrations. The atoms condense by their elements' measured enthalpies of sublimation (CRC Handbook, 2000), and a compound forms from its elements in rev-vdW-DF2. It has no spin–orbit coupling, whose lowering of a heavy atom would put deposition further downhill. No rate or simulation uses it. Against the tabulated enthalpies of 12 reductions of gaseous halides and oxides by H₂, the mean absolute error was 0.46 eV (20% of the mean size) in ωB97M-V, 0.55 (23%) in ωB97M(2) and 0.35 (15%) in CCSD(T). So ωB97M-V missed our pass mark (0.5 eV and 15%). On the 26 reactions by which the slabs' methods were checked, the mean absolute error was 0.72 eV (21% of the mean size) in ωB97M-V, 0.85 (25%) in ωB97M(2) and 0.32 (9.4%) in CCSD(T). On the 3 that burn ligands, the mean absolute error was 1.68 eV (2.7% of the mean size) in ωB97M-V, 1.68 (2.7%) in ωB97M(2) and 0.32 (2.1%) in CCSD(T) (on the 1 that gave a value). No scored case had Rh or Ir.", "enthalpy_at_25_°C_eV": {"CCSD(T)": -3.8, "ωB97M-V": -4.09, "ωB97M(2)": -3.3}}}, "doses": [{"dose": "Mo(C6H6)2", "sum": "Mo(C6H6)2(g) + 2 Si* → MoSi2(s) + 2 C6H6(g)", "steps": [{"step": "Mo(C6H6)2(g) → Mo(C6H6)2*", "rev-vdW-DF2": [-1.04, 0.0, 3.7, 3.7, 3.6], "r²SCAN+rVV10": [-1.11, 0.0, 3.7, 3.7, 3.6], "optB88-vdW": [-1.15, 0.0, 3.7, 3.7, 3.6], "RPBE": [0.18, 0.18, -3.2, -2.6, -2.1]}, {"step": "Mo(C6H6)2* → Mo(cyclo[CCHCHCHCHCH])(C6H6)* + H*", "note": "Its lowest proposed path had no saddle. Any further barrier is the height of a pose on that path over the lowest one.", "rev-vdW-DF2": [-1.95, 0.56, 7.8, 8.7, 9.3], "r²SCAN+rVV10": [-2.23, 0.47, 8.8, 9.5, 10.0], "optB88-vdW": [-2.04, 0.62, 7.2, 8.2, 8.8], "RPBE": [-1.79, 0.61, 7.3, 8.3, 8.9], "log10_prefactor": 13.6}, {"step": "Mo(cyclo[CCHCHCHCHCH])(C6H6)* → Mo(C6H6)* + cyclo[CCHCHCHCHCH]*", "note": "Its top isn't a converged saddle, but is held where a learned potential's was.", "rev-vdW-DF2": [-1.55, 5.4, 6.7, 7.6], "r²SCAN+rVV10": [-1.63, 0.77, 4.5, 5.9, 6.9], "optB88-vdW": [-1.39, 0.67, 5.6, 6.9, 7.7], "RPBE": [-1.75, 0.64, 5.9, 7.1, 7.9], "log10_prefactor": 12.7}, {"step": "Mo(C6H6)* → Mo(cyclo[CCHCHCHCHCH])* + H*", "rev-vdW-DF2": [-0.16, 1.92, -5.6, -2.3, 0.0], "r²SCAN+rVV10": [-0.24, 2.02, -6.7, -3.2, -0.8], "optB88-vdW": [-0.17, 1.93, -5.7, -2.4, -0.1], "RPBE": [-0.12, 1.96, -6.0, -2.7, -0.3], "bonds_at_the_saddle": "C–H 1.84 Å", "log10_prefactor": 14.6}, {"step": "Mo(cyclo[CCHCHCHCHCH])* → Mo* + cyclo[CCHCHCHCHCH]*", "note": "Its top is the highest of several saddles.", "rev-vdW-DF2": [1.58, 1.76, -4.9, -1.6, 0.7], "r²SCAN+rVV10": [1.67, 1.9, -6.3, -2.8, -0.4], "optB88-vdW": [1.35, 1.62, -3.4, -0.4, 1.7], "RPBE": [0.93, 1.71, -4.3, -1.2, 1.1], "bonds_at_the_saddle": "Mo–C 2.37 Å", "log10_prefactor": 13.9}, {"step": "cyclo[CCHCHCHCHCH]* + H* → C6H6*", "times": "2", "rev-vdW-DF2": [0.31, 1.61, -3.4, -0.5, 1.5], "r²SCAN+rVV10": [0.42, 1.77, -5.1, -1.9, 0.3], "optB88-vdW": [0.4, 1.7, -4.4, -1.4, 0.8], "RPBE": [0.83, 1.71, -4.5, -1.4, 0.7], "bonds_at_the_saddle": "C–H 1.39 Å", "log10_prefactor": 13.6}, {"step": "C6H6* → C6H6(g)", "times": "2", "rev-vdW-DF2": [0.87, 0.87, 8.4, 9.9, 10.9], "r²SCAN+rVV10": [0.94, 0.94, 7.6, 9.2, 10.3], "optB88-vdW": [0.87, 0.87, 8.3, 9.8, 10.9], "RPBE": [-0.23, 0.0, 13.0, 13.1, 13.1], "log10_prefactor": 17.5}, {"step": "Mo* → Mo(s)", "reaction_energy_eV": {"rev-vdW-DF2": -0.7, "r²SCAN+rVV10": -0.64, "optB88-vdW": -0.71, "RPBE": -0.48}}, {"step": "1/2 Mo(s) + Si* → 1/2 MoSi2(s)", "times": "2", "reaction_energy_eV": {"rev-vdW-DF2": -0.72, "r²SCAN+rVV10": -0.85, "optB88-vdW": -0.66, "RPBE": -0.72}}]}, {"dose": "Si3H8", "sum": "2/3 Si3H8(g) → 8/3 H2(g) + 2 Si*", "steps": [{"step": "Si3H8(g) → Si3H8*", "times": "2/3", "rev-vdW-DF2": [-0.55, 0.0, 4.9, 4.9, 4.8], "r²SCAN+rVV10": [-0.53, 0.0, 4.9, 4.9, 4.8], "optB88-vdW": [-0.64, 0.0, 4.9, 4.9, 4.8], "RPBE": [0.28, 0.28, -2.0, -1.3, -0.7]}, {"step": "Si3H8* → SiH3SiH2SiH2* + H*", "times": "2/3", "rev-vdW-DF2": [-1.16, 0.3, 9.2, 9.6, 9.9], "r²SCAN+rVV10": [-1.33, 0.32, 9.0, 9.4, 9.8], "optB88-vdW": [-1.14, 0.39, 8.3, 8.8, 9.2], "RPBE": [-1.14, 0.46, 7.5, 8.2, 8.7], "bonds_at_the_saddle": "Si–H 1.66 Å", "log10_prefactor": 12.3}, {"step": "SiH3SiH2SiH2* → SiH3SiH2* + SiH2*", "times": "2/3", "rev-vdW-DF2": [-0.5, 0.61, 6.3, 7.4, 8.2], "r²SCAN+rVV10": [-0.6, 0.63, 6.1, 7.2, 8.0], "optB88-vdW": [-0.43, 0.67, 5.6, 6.8, 7.7], "RPBE": [-0.42, 0.72, 5.1, 6.5, 7.4], "bonds_at_the_saddle": "Si–Si 2.41 Å", "log10_prefactor": 12.8}, {"step": "SiH3SiH2* → SiH2* + SiH3*", "times": "2/3", "rev-vdW-DF2": [-0.49, 0.59, 6.3, 7.4, 8.2], "r²SCAN+rVV10": [-0.58, 0.6, 6.2, 7.3, 8.1], "optB88-vdW": [-0.42, 0.65, 5.6, 6.8, 7.7], "RPBE": [-0.38, 0.7, 5.2, 6.5, 7.4], "bonds_at_the_saddle": "Si–Si 2.40 Å", "log10_prefactor": 12.6}, {"step": "SiH3* → SiH2* + H*", "times": "2/3", "rev-vdW-DF2": [-0.35, 0.28, 8.9, 9.3, 9.6], "r²SCAN+rVV10": [-0.47, 0.24, 9.2, 9.6, 9.9], "optB88-vdW": [-0.28, 0.4, 7.5, 8.2, 8.7], "RPBE": [-0.2, 0.49, 6.6, 7.4, 8.0], "bonds_at_the_saddle": "Si–H 1.99 Å", "log10_prefactor": 11.7}, {"step": "SiH2* → SiH* + H*", "times": "2", "rev-vdW-DF2": [-0.22, 0.57, 6.9, 7.9, 8.6], "r²SCAN+rVV10": [-0.29, 0.65, 6.1, 7.3, 8.1], "optB88-vdW": [-0.13, 0.63, 6.4, 7.4, 8.2], "RPBE": [-0.25, 0.64, 6.2, 7.3, 8.1], "bonds_at_the_saddle": "Si–H 2.00 Å", "log10_prefactor": 13.0}, {"step": "SiH* → Si* + H*", "times": "2", "rev-vdW-DF2": [-0.4, 0.44, 8.8, 9.6, 10.1], "r²SCAN+rVV10": [-0.34, 0.53, 7.9, 8.8, 9.5], "optB88-vdW": [-0.42, 0.46, 8.6, 9.4, 10.0], "RPBE": [-0.44, 0.44, 8.8, 9.6, 10.1], "bonds_at_the_saddle": "Si–H 1.57 Å", "log10_prefactor": 13.4}, {"step": "2 H* → H2*", "times": "8/3", "rev-vdW-DF2": [0.98, 1.68, -3.9, -0.9, 1.2], "r²SCAN+rVV10": [1.19, 1.86, -5.8, -2.5, -0.1], "optB88-vdW": [1.0, 1.76, -4.7, -1.6, 0.6], "RPBE": [0.97, 1.75, -4.6, -1.5, 0.7], "bonds_at_the_saddle": "H–H 0.95 Å", "log10_prefactor": 13.8}, {"step": "H2* → H2(g)", "times": "8/3", "rev-vdW-DF2": [0.06, 0.06, 11.5, 11.4, 11.4], "r²SCAN+rVV10": [0.06, 0.06, 11.5, 11.5, 11.4], "optB88-vdW": [0.08, 0.08, 11.3, 11.3, 11.2], "RPBE": [-0.02, 0.0, 12.3, 12.1, 12.0], "log10_prefactor": 12.0}]}]}, "competing_reactions": {"fastest_steps_of_each_reactant_and_ligand": {"Mo(C6H6)2*": [{"step": "Mo(C6H6)2* → Mo(cyclo[CCHCHCHCHCH])(C6H6)* + H*", "values": "as above"}, {"step": "Mo(C6H6)2* → Mo(C6H6)2(g)", "rev-vdW-DF2": [1.04, 1.04, 6.9, 8.6, 9.8], "r²SCAN+rVV10": [1.11, 1.11, 6.2, 8.0, 9.2], "optB88-vdW": [1.15, 1.15, 5.8, 7.7, 8.9], "RPBE": [-0.18, 0.0, 13.0, 13.1, 13.1], "log10_prefactor": 17.8}, {"step": "Mo(C6H6)2* → Mo(C6H6)* + C6H6*", "note": "Its top isn't a converged saddle, but is held where a learned potential's was.", "rev-vdW-DF2": [-3.19, -8.3, -4.6, -1.9], "r²SCAN+rVV10": [-3.44, 2.14, -8.7, -4.9, -2.2], "optB88-vdW": [-3.04, 2.06, -7.8, -4.2, -1.6], "RPBE": [-2.7, 2.03, -7.5, -3.9, -1.4], "log10_prefactor": 14.0}], "Si3H8*": [{"step": "Si3H8* → Si3H8(g)", "rev-vdW-DF2": [0.55, 0.55, 11.2, 12.0, 12.6], "r²SCAN+rVV10": [0.53, 0.53, 11.4, 12.2, 12.7], "optB88-vdW": [0.64, 0.64, 10.1, 11.2, 11.8], "RPBE": [-0.28, 0.0, 13.0, 13.1, 13.1], "log10_prefactor": 16.8}, {"step": "Si3H8* → SiH3SiH2SiH2* + H*", "values": "as above"}, {"step": "Si3H8* → SiH3SiHSiH3* + H*", "rev-vdW-DF2": [-1.22, 0.38, 8.6, 9.2, 9.6], "r²SCAN+rVV10": [-1.37, 0.33, 9.1, 9.6, 10.0], "optB88-vdW": [-1.2, 0.46, 7.7, 8.5, 9.0], "RPBE": [-1.22, 0.43, 8.1, 8.8, 9.3], "bonds_at_the_saddle": "Si–H 1.67 Å", "log10_prefactor": 12.6}], "C6H6*": [{"step": "C6H6* → C6H6(g)", "values": "as above"}, {"step": "C6H6* → cyclo[CCHCHCHCHCH]* + H*", "rev-vdW-DF2": [-0.31, 1.3, 2.0, 4.3, 5.8], "r²SCAN+rVV10": [-0.42, 1.35, 1.5, 3.8, 5.4], "optB88-vdW": [-0.4, 1.31, 1.9, 4.1, 5.7], "RPBE": [-0.83, 0.88, 6.5, 7.9, 8.9], "bonds_at_the_saddle": "C–H 1.39 Å", "log10_prefactor": 15.7}]}, "the_precursor_alone": {"about": "One dose and purge of the precursor on the clean face at 400 °C, in rev-vdW-DF2's simulation.", "gases_given_off_less_taken_up_per_nm2": {"Mo(C6H6)2(g)": -2.3, "C6H6(g)": 2.2, "H2(g)": 1.2}, "left_on_each_nm2": {"Mo(cyclo[CCHCHCHCHCH])*": 2.4, "H*": 0.083, "cyclo[CCHCHCHCHCH]*": 0.078}, "one_of_its_routes": "Mo(C6H6)2(g) → Mo(cyclo[CCHCHCHCHCH])* + C6H6(g) + 1/2 H2(g)", "steps": [{"step": "Mo(C6H6)2(g) → Mo(C6H6)2*", "values": "as above"}, {"step": "Mo(C6H6)2* → Mo(cyclo[CCHCHCHCHCH])(C6H6)* + H*", "values": "as above"}, {"step": "Mo(cyclo[CCHCHCHCHCH])(C6H6)* → Mo(C6H6)* + cyclo[CCHCHCHCHCH]*", "values": "as above"}, {"step": "Mo(C6H6)* → Mo(cyclo[CCHCHCHCHCH])* + H*", "values": "as above"}, {"step": "cyclo[CCHCHCHCHCH]* + H* → C6H6*", "values": "as above"}, {"step": "C6H6* → C6H6(g)", "values": "as above"}, {"step": "2 H* → H2*", "times": "1/2", "values": "as above"}, {"step": "H2* → H2(g)", "times": "1/2", "values": "as above"}]}, "by_thermodynamics": {"about": "Each reactant's most favourable overall reaction by itself or with the film, whatever its rate, among the calculated solids and this network's gases, by rev-vdW-DF2's free energy at 300 °C.", "Mo(C6H6)2": {"reaction": "8/3 MoSi2(s) + Mo(C6H6)2(g) → 11/3 MoC(s) + 16/3 SiC(s) + 3 CH4(g)", "electronic energy, and free energy at 200, 300 and 400 °C with each gas at 1 bar, in eV": {"rev-vdW-DF2": [-5.93, -7.23, -7.42, -7.61], "r²SCAN+rVV10": [-6.38, -7.68, -7.87, -8.06], "optB88-vdW": [-6.71, -8.01, -8.2, -8.39], "RPBE": [-3.21, -4.51, -4.71, -4.9]}, "agreement": "The functionals agree on the sign at 300 °C, where they differ by up to 3.49 eV, or 50% of its mean size."}, "Si3H8": {"reaction": "Si3H8(g) → 3 Si(s) + 4 H2(g)", "electronic energy, and free energy at 200, 300 and 400 °C with each gas at 1 bar, in eV": {"rev-vdW-DF2": [-0.87, -2.29, -2.55, -2.82], "r²SCAN+rVV10": [-0.72, -2.15, -2.41, -2.68], "optB88-vdW": [-0.78, -2.2, -2.47, -2.74], "RPBE": [-0.21, -1.63, -1.89, -2.16]}, "agreement": "The functionals agree on the sign at 300 °C, where they differ by up to 0.66 eV, or 28% of its mean size."}}, "decomposition_in_the_gas": {"method": "Single points in Gaussian bases in our DFT code, on PBE0-D3(BJ) structures, for the single steps that a search with the learned potential OrbMol-v2 found likeliest. Saddles have transition-state theory's rates, and bonds that break without one a ceiling, from rejoining at every collision. The rates are for 10 Pa of the vapour in 100 Pa of N2, and are forward ones alone, so less is lost where the products rejoin. Surfaces, chains and routes of several steps aren't counted, and can be far faster. Against 5 measured rates of silanes' and aluminium alkyls' eliminations at high pressure, the rates were off by a mean factor of 18.1 in ωB97M-V, 19.8 in PBE0-D3(BJ) and 86.0 in r²SCAN-D4. As free-energy barriers, in ωB97M-V, 8 differences between them of over 0.2 eV (0.68 on average) were 29% off, and 100% had the right sign. So ωB97M-V missed our pass mark (tenfold, with differences under 50% off and 85% right in sign). No transition metal's rate was checked, nor the slowing at low pressure. These rates aren't in the simulation.", "Mo(C6H6)2": {"fastest_at_400_°C": "Mo(C6H6)2 → Mo(C6H6) + C6H6", "doubts": ["Some of these results are doubtful; see the notes after them."], "log10 of a ceiling on the calculated channels' forward rate per second at 200, 300 and 400 °C": {"ωB97M-V": [-17.1, -10.8, -6.5], "PBE0-D3(BJ)": [-18.5, -12.0, -7.5], "r²SCAN-D4": [-19.0, -12.4, -7.8], "ωB97M(2)": [-22.4, -15.2, -10.2], "CCSD(T)": [-21.3, -14.3, -9.4]}, "notes_on_the_results": {"doubts": ["ωB97M-V's energy of Mo(C6H6)2 → Mo(C6H6) + C6H6 is 38 kJ/mol below CCSD(T)'s 370 (both electronic), so the main value is unsure."]}}, "Si3H8": {"fastest_at_400_°C": "Si3H8 → SiH3SiH + SiH4", "log10 of a ceiling on the calculated channels' forward rate per second at 200, 300 and 400 °C": {"ωB97M-V": [-6.4, -2.3, 0.6], "PBE0-D3(BJ)": [-8.8, -4.2, -1.2], "r²SCAN-D4": [-8.9, -4.2, -1.1], "ωB97M(2)": [-6.9, -2.7, 0.2], "CCSD(T)": [-7.0, -2.7, 0.2]}}}}, "simulated_growth": {"about": "Simulated every 25 °C. Growth is the metal's atoms a nm² in the last cycle, and counts from 0.15. It's unlimited, as in chemical vapour deposition, if it's over 30 or if a dose of the precursor by itself still deposits over a quarter as much after 200 to 1,900 s of it, on the shared steps, which lack any traps or routes that this cycle's add. That deposit may then still be changing, by tenfold or more. What one reactant deposits otherwise is named at about that share, and etching is a net loss of the metal. Such rates assume an endless supply of gas. Self-limited growth needn't be saturated, since the cycle may clear the residues that stop a reactant by itself. A window is where growth is self-limited, the metal's share of the deposit is within 9 at.% of the film's, the precursor doesn't go on depositing with its residues, and no foreign solid is named. One is named only if it's favoured at the end of every dose (in unlimited growth, of the precursor's), among the elements and the incomplete set of compounds, nearly all binary, that were calculated. The face also has to hold over one atom a nm² of each of its foreign elements, even if only in whole ligands, so a solid may be favoured within a window too. Of several, the one that gains most for each of its atoms is named, though another may be more stable. All four functionals put every checked deposition from a halide, a carbonyl or RuO4 too far uphill, by about half of its enthalpy's mean size, so a lack of growth, or etching, may be false even where they agree.", "doubt": "Any metal from the precursor by itself grows at this compound face's rates, though it would soon cover the face, so such growth may be false. The precursor's carbon has no sink in the model's main runs, so any that stays shuts the face, and limits the growth by assumption. A lack of deposition by the precursor alone, or a window's upper end, is therefore no sign that it's stable. In the other limit, if its carbon can also become graphite with no barrier, which may be too easy, the precursor alone still stops up to 650 °C in rev-vdW-DF2. Other residues, or fragments that don't reach bare C, can still shut the face, so that is no sign of stability either. Near or below the simulated amounts of Si*, DFT's layers rebuild the face or react, so their saturation is unsure, and a real face may go on reacting. Whether rev-vdW-DF2 has a window rests on which adsorbates are assumed to crowd each other.", "rev-vdW-DF2": {"outcomes": {"50 to 175 °C": "no growth of MoSi2", "200 to 275 °C": "no growth of MoSi2, with solid SiC favoured", "300 to 350 °C": "self-limited growth, with solid SiC favoured", "375 to 650 °C": "self-limited growth"}, "°C": [100, 150, 200, 250, 300, 350, 400], "Mo in a cycle": [0, 0, 0, 0.0063, 0.19, 1.4, 2.8], "Si in a cycle": [0, 0, 0, 0.013, 0.38, 2.8, 5.7], "Mo from the precursor alone, with no sink for its carbon": [0, 0, 0, 0, 0, 0, 0], "Mo from the precursor alone, if its residues can form solids, and its carbon graphite, with no barrier": [0, 0, 0, 0, 0, 0, 0], "C left in broken ligands by its first dose": [7.8, 7.8, 7.8, 7.7, 7.0, 8.1, 14], "at_275_°C_where_the_cycles_give_no_growth": {"left_on_each_nm2": {"Si*": 7.4, "H*": 1.1, "cyclo[CCHCHCHCHCH]*": 0.42}, "most_limiting_step": "Mo(C6H6)* → Mo(cyclo[CCHCHCHCHCH])* + H*, in the dose and purge of Si3H8. Its barrier on the bare face is 1.92 eV. Made ten times faster both ways, it raises the growth a few cycles later from 0.041 to 0.14, the most of 18 tried that pile up no residue. Over the last 20 of 200 more cycles the mean growth is 0.13 with that haste, and 0.041 without."}}, "r²SCAN+rVV10": {"outcomes": {"50 to 225 °C": "no growth of MoSi2", "250 to 325 °C": "no growth of MoSi2, with solid SiC favoured", "350 to 400 °C": "self-limited growth, with solid SiC favoured", "425 to 450 °C": "self-limited growth", "475 to 500 °C": "self-limited growth, with solid SiC favoured", "525 to 650 °C": "self-limited growth"}, "°C": [100, 150, 200, 250, 300, 350, 400], "Mo in a cycle": [0, 0, 0, 0, 0.02, 0.33, 1.5], "Si in a cycle": [0, 0, 0, 0, 0.04, 0.66, 3.1], "Mo from the precursor alone, with no sink for its carbon": [0, 0, 0, 0, 0, 0.0071, 0], "Mo from the precursor alone, if its residues can form solids, and its carbon graphite, with no barrier": [0, 0, 0, 0, 0, 0.0071, 0], "C left in broken ligands by its first dose": [7.8, 7.8, 7.8, 7.8, 7.8, 7.5, 11], "at_325_°C_where_the_cycles_give_no_growth": {"left_on_each_nm2": {"Si*": 7.4, "Mo(C6H6)*": 1.3, "H*": 1.2, "cyclo[CCHCHCHCHCH]*": 0.64}, "most_limiting_step": "Mo(C6H6)* → Mo(cyclo[CCHCHCHCHCH])* + H*, in the dose and purge of Si3H8. Its barrier on the bare face is 2.02 eV. Made ten times faster both ways, it raises the growth a few cycles later from 0.089 to 0.21, the most of 17 tried that pile up no residue. Over the last 20 of 200 more cycles the mean growth is 0.19 with that haste, and 0.089 without."}}, "optB88-vdW": {"outcomes": {"50 to 200 °C": "no growth of MoSi2", "225 to 275 °C": "no growth of MoSi2, with solid SiC favoured", "300 to 375 °C": "self-limited growth, with solid SiC favoured", "400 to 650 °C": "self-limited growth"}, "°C": [100, 150, 200, 250, 300, 350, 400], "Mo in a cycle": [0, 0, 0, 0.0074, 0.18, 1.2, 2.6], "Si in a cycle": [0, 0, 0, 0.015, 0.36, 2.4, 5.1], "Mo from the precursor alone, with no sink for its carbon": [0, 0, 0, 0, 0, 0, 0], "Mo from the precursor alone, if its residues can form solids, and its carbon graphite, with no barrier": [0, 0, 0, 0, 0, 0, 0], "C left in broken ligands by its first dose": [7.8, 7.8, 7.8, 7.8, 7.9, 9.3, 15], "at_275_°C_where_the_cycles_give_no_growth": {"left_on_each_nm2": {"Si*": 9.9, "H*": 1.7, "Mo(C6H6)*": 1.6, "cyclo[CCHCHCHCHCH]*": 0.99}, "most_limiting_step": "Mo(C6H6)* → Mo* + C6H6*, in the dose and purge of Si3H8. Its barrier on the bare face is 1.90 eV. Made ten times faster both ways, it raises the growth a few cycles later from 0.039 to 0.12, the most of 17 tried that pile up no residue. Over the last 20 of 200 more cycles the mean growth is 0.11 with that haste, and 0.037 without. It makes a bare adatom, which real growth may not need."}}, "RPBE": {"outcomes": {"50 to 650 °C": "no growth of MoSi2"}, "°C": [100, 150, 200, 250, 300, 350, 400], "Mo in a cycle": [0, 0, 0, 0, 0, 0, 0], "Si in a cycle": [0, 0, 0, 0, 0, 0, 0], "Mo from the precursor alone, with no sink for its carbon": [0, 0, 0, 0, 0, 0, 0], "Mo from the precursor alone, if its residues can form solids, and its carbon graphite, with no barrier": [0, 0, 0, 0, 0, 0, 0], "C left in broken ligands by its first dose": [0, 0, 0, 0, 0, 0, 0], "at_400_°C_where_the_cycles_give_no_growth": {"left_on_each_nm2": {"Si*": 1.2}, "most_limiting_step": "Mo(C6H6)2* → Mo(cyclo[CCHCHCHCHCH])(C6H6)* + H*, in the dose and purge of Mo(C6H6)2. Its barrier on the bare face is 0.61 eV. Made ten times faster both ways, it raises the growth a few cycles later from 1.3e-05 to 0.00013, the most of 19 tried that pile up no residue. Over the last 20 of 200 more cycles the mean growth is 0.00013 with that haste, and 1.3e-05 without."}}, "rev-vdW-DF2, if every adsorbate crowds every other": {"50 to 200 °C": "no growth of MoSi2", "225 to 300 °C": "no growth of MoSi2, with solid SiC favoured", "325 to 525 °C": "no growth of MoSi2", "550 to 600 °C": "no growth of MoSi2, with solid SiC favoured", "625 to 650 °C": "no growth of MoSi2"}}, "one_simulated_cycle": {"about": "Cycle 100 of rev-vdW-DF2's simulation at 400 °C, on each nm². Only the largest amounts are given.", "doses": [{"dose": "Mo(C6H6)2", "gases_given_off_less_taken_up": {"C6H6(g)": 4.1, "Mo(C6H6)2(g)": -2.8, "H2(g)": 0.8}, "left_after_its_purge": {"Si*": 2.3, "cyclo[CCHCHCHCHCH]*": 1.5}, "change_in_solids": {"MoSi2(s)": 2.8}}, {"dose": "Si3H8", "gases_given_off_less_taken_up": {"H2(g)": 6.7, "Si3H8(g)": -1.9, "C6H6(g)": 1.5}, "left_after_its_purge": {"Si*": 7.9, "H*": 0.077}, "change_in_solids": {}}]}, "simulated_window_up_to_400_°C": {"rev-vdW-DF2": "375 to 400 °C", "r²SCAN+rVV10": "none", "optB88-vdW": "400 °C", "RPBE": "none", "agreement": "The functionals disagree on whether there is one.", "rev-vdW-DF2, if every adsorbate crowds every other": "none", "what the precursor's own deposition leaves of each window if its carbon can also become graphite with no barrier": {"rev-vdW-DF2": "375 to 400 °C", "optB88-vdW": "400 °C"}, "caveat": "Within rev-vdW-DF2's window, a long dose of the precursor by itself favours solid C. It might go on decomposing on that solid, which the model can't show, so a real window may end far lower.", "solids_within_a_cycle": "At 400 °C rev-vdW-DF2 favours solid C after Mo(C6H6)2, by 0.57 eV an atom. The model keeps such atoms on top, for another dose to remove, so a real film may be less pure, or that solid.", "self-limited growth, without the window's other conditions": {"rev-vdW-DF2": "300 to 400 °C", "r²SCAN+rVV10": "350 to 400 °C", "optB88-vdW": "300 to 400 °C", "RPBE": "none"}}}